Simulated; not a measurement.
{"formula": "Ba9Sr4Ca2", "space_group": "P-3m1", "property": "a calculation that gave no result", "of": {"calculation": "a search for hops corrected by DFT", "settings": {"ion": "Ba", "by": "interstitial", "directions": 1}}, "method": {"name": "a search for hops corrected by DFT, for the crystal as relaxed in r²SCAN", "program": "UPET 0.3.1, and the DFT code"}, "caution": "The crystal's structure or ground state is in some doubt; see the notes after the results.", "structure": {"cell": {"a": 6.995, "c": 21.528}, "sites": [["Ba", "1a", 0, 0, 0], ["Ba", "2c", 0, 0, 0.2033], ["Ba", "2c", 0, 0, 0.3974], ["Ba", "2d", "1/3", "2/3", 0.0712], ["Ba", "2d", "1/3", "2/3", 0.4636], ["Sr", "2d", "1/3", "2/3", 0.6725], ["Sr", "2d", "1/3", "2/3", 0.8657], ["Ca", "2d", "1/3", "2/3", 0.2687]], "relaxed_in": "r²SCAN", "starting_structure": "a calculated one from the Alexandria database"}, "ground_state": {"method": "r²SCAN", "program": "dft", "energy_above_hull_meV_per_atom": 17, "magnetic_order": "ferromagnetic", "kind_of_order_is_decided_in_this_method": false}, "notes_on_the_results": {"notes": ["It was stopped before it finished.", "The remaining notes are on the crystal's structure and ground state.", "The magnetic order is undecided, since a rougher run with opposed spins, which are slight within the atomic spheres, ended near or below parallel spins and wasn't followed up. DFT often gives a metal weak moments that the real one lacks, so this one's may not be real.", "A distortion to a lower symmetry strains the crystal by up to 0.5% and shifts atoms by up to 0.02 Å, which is averaged out in the structure that is given."]}, "run_times": {"this_calculation": ["The learned potential PET-OMat, relaxations and nudged elastic bands for an interstitial's hops, then single points of the smaller cell in MACE-MPA-0 (61 atoms, at least 8 paths, minima and saddles relaxed again with 241 atoms): 17 min on 16 vCPUs (AMD EPYC).", "The learned potential PET-OMat, finite-difference Hessian to precondition DFT's steps, 6 runs (61 atoms): 28 to 31 s each on 4 vCPUs (AMD EPYC), summing to 3.0 min.", "r²SCAN single point, with its SCF unconverged, 6 runs (61 atoms, 18 k-points, spin-polarised): 1.8 to 2.2 h each on 16 vCPUs (AMD EPYC), summing to 12 h.", "r²SCAN single point, out of memory, 6 runs (61 atoms, 18 k-points, spin-polarised): 1 to 2 s each on 32 vCPUs, summing to 11 s.", "Together these used 204 vCPU-hours."]}}